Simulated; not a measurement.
{"formula": "RbAgSbCl6", "space_group": "P312", "property": "Mössbauer parameters", "of": {"nucleus": "121Sb"}, "method": {"name": "r²SCAN+rVV10", "program": "dft", "known_error": "In our tests its isomer shifts missed 16 measured ones by 0.5 mm/s on average, and its quadrupole couplings missed 83 measured ones of various elements, three of them Sb's, by 10% in the median."}, "notes": ["The parameters are for atoms at rest. Velocities are for the γ ray of 37.13 keV. The coupling is eQVzz, for the ground level's tabulated quadrupole moment Q of −543 mb (Stone, IAEA, INDC(NDS)-0833, 2021).", "The hyperfine field rests on the calculated magnetic order, leaves out its orbital and dipolar parts, and isn't given as a value. At Sb in Pd₂MnSb it was 15% too large (Phys. Rev. C 13, OSTI 7362589).", "The isomer shift is against InSb, from the density at the nucleus by a straight line that is fitted to the measured shifts of 16 sites. In our tests that line put InSb itself at +0.47 mm/s, and not at zero. How well it ranks similar crystals hasn't been tested.", "Spin–orbit coupling is left out, which can move the gradients at and beside Sb. In our tests it moved some heavy elements' by next to nothing, and Bi's in Bi₂Se₃ by over half.", "The gradients are those of the magnetic state, whose order, uneven filling of the orbitals or slight distortion can give a site a gradient or an asymmetry that the structure's symmetry forbids.", "The remaining notes are on the crystal's structure and ground state.", "r²SCAN+rVV10 can choose the wrong magnetic order, or give one to a crystal that really has none."], "caution": "The crystal's structure or ground state is in some doubt; see the notes after the results.", "values": {"sites": {"Sb": {"isomer_shift_mm_per_s": -4.45, "quadrupole_coupling_mm_per_s": 0.09, "Vzz_1e21_V_per_m2": -0.197, "asymmetry": 0, "Vzz_axis": "along c", "contact_hyperfine_field_T": null}}}, "structure": {"cell": {"a": 6.876, "c": 6.913}, "sites": [["Rb", "1a", 0, 0, 0], ["Ag", "1d", "1/3", "2/3", 0.5], ["Sb", "1f", "2/3", "1/3", 0.5], ["Cl", "6l", 0.381, 0.0221, 0.713]], "relaxed_in": "r²SCAN+rVV10", "starting_structure": "a calculated one from the Alexandria database"}, "ground_state": {"method": "r²SCAN+rVV10", "program": "dft", "energy_above_hull_meV_per_atom": 91, "magnetic_order": "antiferromagnetic", "kind_of_order_is_decided_in_this_method": false}, "notes_on_the_results": {"notes": ["At Sb the calculation gives a contact hyperfine field of size 631.2 T.", "By Löwdin's projections, Sb's valence shell holds 1.67 s and 2.03 p electrons, of which the p orbital along the axis of Vzz holds 0.68 electrons, and the two across it 0.68 each on average. These counts move charge from anions to cations, so they compare only between sites with like neighbours, and to about 0.03 electron. In our tests an imbalance of under 0.2 electron followed the gradient poorly. In a few test crystals an s electron was worth about −19 mm/s of shift, and a p electron +1.", "The remaining notes are on the crystal's structure and ground state.", "The magnetic order is undecided, since the lowest states are too close to rank with confidence.", "The gap depends on the order: in r²SCAN+rVV10 and on the same k-points, another state, with a net moment of 1.0 μB per formula unit, has a gap that is 0.26 eV narrower.", "In r²SCAN+rVV10, a gap as narrow as this crystal's is often half the real one, or less."]}, "run_times": {"this_property": ["r²SCAN+rVV10 single point with electric field gradients (18 atoms, 75 k-points, spin-polarised): 44 s on 16 vCPUs (Intel Xeon).", "r²SCAN+rVV10 single point (18 atoms, 75 k-points, spin-polarised): 41 s on 16 vCPUs (Intel Xeon).", "Together these used 23 vCPU-minutes."]}}